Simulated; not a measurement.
{"formula": "Sr2Bi2O2S3", "space_group": "C2/m", "property": "self-trapping of a carrier as a small polaron", "of": {"carrier": "hole"}, "method": {"name": "r²SCAN supercell at one k-point, searched from several distortions in PBEsol, with the carrier's self-interaction avoided by taking its energy from an orbital of the distorted, neutral cell and its forces from a run with a twentieth of it", "program": "VASP 6.6.1, with our DFT code for the permittivities", "known_error": "In 34 cases in oxides and halides, of which only three were free holes, it agreed with measurement on whether a carrier traps itself."}, "notes": ["A starting distortion around a single atom was calculated for S, Bi and O, and for no other element.", "Only a few of the crystal's bonds and sites were distorted, so a trap elsewhere isn't ruled out.", "The values leave out spin–orbit coupling.", "The remaining notes are on the crystal's structure and ground state.", "Without spin–orbit coupling, the gap in r²SCAN of a compound of Pb, Bi or Po can be far wider than the real one, as it is in PbTe and Bi₂Te₃.", "With spin–orbit coupling a gap in r²SCAN is usually too narrow, so it needn't be nearer the real one than the gap without."], "structure": {"cell": {"a": 13.143, "b": 3.981, "c": 9.514, "beta": 124.19}, "sites": [["Sr", "4i", 0.0981, 0, 0.3913], ["Bi", "4i", 0.3079, 0, 0.8642], ["O", "4i", 0.313, 0, 0.6509], ["S", "2a", 0, 0, 0], ["S", "4i", 0.3705, 0, 0.2865]], "relaxed_in": "r²SCAN", "starting_structure": "a calculated one, made by putting other elements into a structure from the Materials Project or the Crystallography Open Database and relaxing it with the learned potential PET-OMat"}, "values": {"trapping_energy_eV": 0.0}, "ground_state": {"method": "r²SCAN", "program": "our DFT code", "energy_above_hull_meV_per_atom": 0, "magnetic_order": "none"}, "notes_on_the_results": {"notes": ["The supercell has 54 atoms, and its images lie 10.0 Å apart. In that cell, at one mean-value k-point, away from Γ, VASP relaxed six starting distortions with PBEsol, in which none bound the hole, and then the likeliest of them with r²SCAN. In r²SCAN, at that k-point, the undistorted cell's highest filled orbital is 65% on S, 23% on Bi and 10% on O, counting only what lies within spheres about the atoms.", "No self-trapped hole was found. From the likeliest starting structure it spread too far to count as localised in both functionals, even when the forces that it exerts on the atoms were artificially increased. So the trapping energy is given as 0. A large polaron, wider than the cell, isn't ruled out."]}, "run_times": {"this_property": ["Our DFT code, r²SCAN single point (9 atoms, 48 k-points): 7 s on 4 vCPUs (AMD EPYC).", "Our DFT code, r²SCAN DFPT Γ-point phonons, permittivity and Born charges with their ground state (9 atoms, 81 k-points, further k-points of its own for the field's response): 54 s on 16 vCPUs (AMD EPYC).", "Our DFT code, r²SCAN DFPT Γ-point phonons with their ground state (9 atoms, 300 k-points): 41 s on 16 vCPUs (AMD EPYC).", "pydefect, finite-size charge corrections, 3 runs: 2 to 3 s each on 4 vCPUs (AMD EPYC), summing to 7 s."]}}